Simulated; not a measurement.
{"formula": "CeFe4P12", "space_group": "Im-3", "property": "point defect", "of": {"defect": "P vacancy"}, "method": {"name": "r²SCAN supercell at one k-point, searched from several starting structures in PBEsol, corrected for its size, and set against HSE06's band edges", "program": "VASP 6.6.1, with our DFT code for the band edges and the permittivity, and pydefect 0.10.1 for the correction"}, "notes": ["The remaining notes are on the crystal's structure and ground state.", "r²SCAN leaves the 4f electron of trivalent Ce at the Fermi level, which can make an insulator a metal. A partly filled 4f shell has several states in r²SCAN, and a calculation can end in one that is up to 0.1 eV per atom above the lowest."], "caution": "Some of these results are doubtful; see the notes after them.", "structure": {"cell": {"a": 7.761}, "sites": [["Ce", "2a", 0, 0, 0], ["Fe", "8c", 0.25, 0.25, 0.25], ["P", "24g", 0, 0.151, 0.3513]], "relaxed_in": "r²SCAN", "starting_structure": "a calculated one from the Materials Project"}, "values": {"host_band_gap_eV": 1.15, "stable_charges": null, "transition_levels": [{"charges": "+2/+1", "above_valence_band_eV": 0.4, "below_conduction_band_eV": 0.75}, {"charges": "+1/0", "above_valence_band_eV": null, "below_conduction_band_eV": null}], "formation_energy_with_fermi_level_at_valence_band_top_eV": {"+3": 3.0, "+2": 2.34, "+1": 2.75, "0": null}, "formation_energy_with_fermi_level_in_mid_gap_eV": 3.32, "growth_for_these_energies": {"favours_the_defect": "most", "chemical_potentials_from_elements_at_0_K_eV": {"P": -0.43}, "in_equilibrium_with": ["solid CeP from the Materials Project", "solid FeP from the Materials Project"]}, "opposite_growth": {"chemical_potentials_from_elements_at_0_K_eV": {"P": -0.1}, "in_equilibrium_with": ["solid CeP from the Materials Project", "solid FeP₄ from the Materials Project"], "adds_to_formation_energy_eV": 0.33}, "unpaired_electrons": {"+2": 1, "+1": null}, "capture_of_a_carrier": {"charge_before": 2, "captures": "electron", "zero_phonon_line_eV": 0.75, "relaxation_energy_eV": 0.09, "mean_phonon_energy_meV": null, "huang_rhys_factor": null, "classical_barrier_to_nonradiative_capture_eV": null, "emission_peak_if_radiative_eV": 0.66, "emission_width_at_300_K_eV": 0.16}}, "ground_state": {"method": "r²SCAN", "program": "our DFT code", "energy_above_hull_meV_per_atom": 0, "magnetic_order": "none"}, "notes_on_the_results": {"notes": ["Charges from +3 to −3 were calculated, in a supercell of 68 atoms whose images lie 11.0 Å apart. There, at one mean-value k-point, away from Γ, VASP relaxed 24 defect structures with PBEsol, and then, with r²SCAN, the best at each charge that the defect held. A relaxation stops, often at its first step in the second functional, once it is predicted to gain under 4 meV more in the first or 8 meV in the second, and that gain is counted. One that runs out of steps may have up to 50 meV left. The size correction (after Kumagai and Oba) uses a static permittivity of 38.", "Aligned by the mean electrostatic potential, HSE06's valence-band top lies 0.43 eV below r²SCAN's, and its conduction-band bottom 0.16 eV above r²SCAN's, whose gap is 0.56 eV with the supercell's settings. Unless it is said below, a deep level stays put while those edges move, so its depth changes by that edge's shift.", "The level (+1/0) isn't settled: at a charge of 0, not every starting structure settled in the search for a distortion that traps its electron. Whatever that state's energy, the charges +1 and −1 cross 0.63 eV above the valence-band top and 0.52 eV below the conduction-band bottom, so the donor level is at least that deep.", "At a charge of +1, its 2 nearest Fe (at first 2.23 Å away) move about 0.05 Å outwards, and its 2 nearest P (at first 2.31 to 2.34 Å away) move about 0.1 Å outwards. At a charge of +2, with one unpaired electron and 64% of the atoms' spin on three Fe and one Ce, its 2 nearest Fe (at first 2.23 Å away) move about 0.05 Å outwards, and its 2 nearest P (at first 2.31 to 2.34 Å away) move about 0.2 Å outwards. At a charge of −1, with two unpaired electrons and 57% of the atoms' spin on three Ce and one Fe, its 2 nearest Fe (at first 2.23 Å away) move about 0.05 Å outwards, and its 2 nearest P (at first 2.31 to 2.34 Å away) move by up to 0.2 Å outwards and 0.1 Å inwards.", "At a charge of +2 the defect can capture an electron from the conduction-band bottom, which frees 0.75 eV. The atoms then move, by 1.0 amu^½ Å in mass-weighted distance, and give 0.09 eV to phonons, so the emission peaks at 0.66 eV. Of that relaxation, 0.03 eV is the correction for the cell's size, mostly for the ions' polarisation beyond it. The motion and its forces are only those within the cell. They relax too little within the cell for the phonons' energy to be told from noise, but by a classical estimate the band is 0.16 eV wide at half its height at 300 K. As it came, that energy is 33 meV, for a Huang–Rhys factor of 2.8, which is only for information. The two states' parabolas cross 1.2 eV up, which is the classical barrier to capture without light. Any error in HSE06's gap passes into these energies. With so little relaxation the barrier can't be told from noise either. In our tests in GaN, this method's emission peaks were 0.15 to 0.9 eV too low.", "The spin isn't settled, since with two unpaired electrons the charge of +1 lies only about 0.04 eV higher than with none. Much of the conduction-band bottom lies on Ce, whose 4f levels r²SCAN misplaces, so the defect's levels are less sure than usual. Not every starting structure settled in the search for a distortion that traps an electron at a charge of +1, so a lower state at a charge of 0 may have been missed.", "These further numbers aren't settled. A state at a charge of 0 isn't counted, since a carrier might trap itself more deeply. A state at a charge of −2 isn't counted, since a carrier is too loosely held for this method to be trusted on its energy. If they are counted, then by r²SCAN's own states, at +3, +2, +1, 0, −1, −2 and −3, (+1/0) lies 0.53 eV above the valence-band top, (0/−1) lies 0.42 eV below the conduction-band bottom and (−1/−2) lies 0.05 eV below the conduction-band bottom. A carrier in a wide orbital is counted from its band edge there, and moves with it from r²SCAN to HSE06. The energy of so spread an electron depends on the cell. At its one k-point, the perfect crystal's lowest empty level lies 0.02 eV above the conduction-band bottom. The formation energy in mid-gap is then 3.27 eV, under the conditions of growth that favour the defect most.", "Whether a charge more negative than 0 is stable isn't known, since that turns on an energy that this method can't give.", "These numbers aren't settled, and are only for information. The charges that came out stable are +2, +1 and −1. With the Fermi level at the valence-band top, the formation energy came out at 3.84 eV or less at a charge of 0 and 4.01 eV at −1. A bound isn't a run's energy, but that of the next charge with a weakly bound carrier added. Counted from the valence-band top, the runs put the level (+1/−1) at 0.63 eV.", "At a charge of +3, where it isn't stable, the last carriers may be the band's own, which only so small a cell holds near the defect. The level (+2/+1) lies inside r²SCAN's own valence band, and would leave the gap if it moved with that edge to HSE06's. Each charge's spin was chosen at a k-point that splits degenerate levels, and in PBEsol unless another came close there, so a higher one may be the true one. HSE06 may make the gap of a non-magnetic compound of Fe far too wide, as it does pyrite's by over 1 eV, so levels may lie nearer one edge or both than is given. The edges' error also passes into the formation energies of charged states, and of those with a shallow or localised carrier.", "The remaining notes are on the crystal's structure and ground state.", "At its size, the gap in r²SCAN is typically 20 to 40% too narrow, by our tests, and can be under half the real one."], "on_the_method": {"known_error": "This sort of defect wasn't checked systematically, but donors' levels deeper than 0.1 eV were 0.4 eV from measured ones on average, and anion vacancies' 0.6 eV; formation energies were 0.5 eV off for Schottky and Frenkel pairs, nearly all in halides, and a like calculation of neutral oxygen vacancies was 0.8 eV off."}}, "run_times": {"this_property": ["Our DFT code, r²SCAN single point (17 atoms, 4×4×4 k-mesh): 22 s on 4 vCPUs (Intel Xeon Platinum 8175M).", "Our DFT code, HSE06 single point with band energies (17 atoms, 4×4×4 k-mesh, bands at 1 k-point): 54 s on 16 vCPUs (Intel Xeon).", "Our DFT code, r²SCAN single point with band energies (17 atoms, 5×5×5 k-mesh, bands at 4 k-points): 10 s on 4 vCPUs (Intel Xeon).", "Our DFT code, r²SCAN DFPT Γ-point phonons, permittivity and Born charges with their ground state (17 atoms, 6×6×6 k-mesh, 8×8×8 k-mesh for the field's response in a reduced basis): 9.9 min on 16 vCPUs (AMD EPYC).", "pydefect, finite-size charge corrections, 32 runs: 2 to 4 s each on 4 vCPUs, summing to 84 s.", "Its runs, timed or not, include those on the perfect crystal, and any on an element, but not those behind its hull of competing phases."]}}